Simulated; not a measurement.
{"formula": "Ba4PI3", "space_group": "Cmmm", "property": "Bader charges", "method": {"name": "r²SCAN+rVV10, with Bader's analysis of the density", "program": "our DFT code", "known_error": "In our tests on over 100 crystals, our DFT code's and VASP's mean charges of an element differed by 0.01 e in the median, and by about 0.3 e at most, in perchlorates, where our DFT code's match a calculation with all the electrons."}, "notes": ["Sites are numbered by element in the order of the structure's list, and are given only where an element's atoms differ by 0.05 e or more.", "A Bader charge is not an oxidation state: in a salt it's usually smaller, and in an alloy it also counts how the atoms share the space.", "Our own script averages the atoms' charges, and gives any maximum of the density on a bond between two like atoms of a non-metal or metalloid to those atoms.", "Electrons between the atoms, as in an electride, count as an atom's unless the density has a maximum there.", "The values leave out spin–orbit coupling."], "values": {"mean_charges_e": {"Ba": 1.23, "P": -2.02, "I": -0.97}, "charges_of_unlike_sites_e": {"Ba1": 1.27, "Ba2": 1.19, "I1": -0.91, "I2": -0.99}, "mean_basin_volumes_Å3": {"Ba": 31.0, "P": 44.2, "I": 51.9}}, "structure": {"cell": {"a": 9.902, "b": 13.742, "c": 4.762}, "sites": [["Ba", "4g", 0.2864, 0, 0], ["Ba", "4j", 0, 0.2706, 0.5], ["P", "2c", 0.5, 0, 0.5], ["I", "2d", 0, 0, 0.5], ["I", "4e", 0.25, 0.25, 0]], "relaxed_in": "r²SCAN+rVV10", "starting_structure": "a calculated one from the Alexandria database"}, "ground_state": {"method": "r²SCAN+rVV10", "program": "our DFT code", "energy_above_hull_meV_per_atom": 1, "magnetic_order": "none"}, "run_times": {"this_property": ["Our DFT code, r²SCAN+rVV10 single point with Bader charges (8 atoms, 288 k-points): 10 s on 16 vCPUs (AMD EPYC)."]}}